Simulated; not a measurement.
{"formula": "Ti2NiPdAu2Al2", "space_group": "P-4m2", "property": "electric field gradients and quadrupole couplings", "method": {"name": "r²SCAN", "program": "our DFT code", "known_error": "These runs use's own PAW data, which differ from the ground state's."}, "notes": ["The gradients are for atoms at rest. Vzz is the tensor's principal value of largest size. A coupling is the size of eQVzz/h, for the isotope's tabulated quadrupole moment Q (Stone, IAEA, INDC(NDS)-0833, 2021). A site's number counts its element's sites in the structure's order.", "Spin–orbit coupling is left out, which can move the gradients at and beside Au. In our tests it moved some heavy elements' by next to nothing, and Bi's in Bi₂Se₃ by over half."], "caution": "Some of these results are doubtful; see the notes after them.", "values": {"sites": {"Ti": {"Vzz_1e21_V_per_m2": -0.42, "asymmetry": 0.78, "isotope": "49Ti", "quadrupole_coupling_size_MHz": 2.48, "highest_NQR_line_MHz": 0.497}, "Ni": {"Vzz_1e21_V_per_m2": 0.22, "asymmetry": 0.0, "isotope": "61Ni", "quadrupole_coupling_size_MHz": 0.849, "highest_NQR_line_MHz": 0.424}, "Pd": {"Vzz_1e21_V_per_m2": 0.64, "asymmetry": 0.0, "isotope": "105Pd", "quadrupole_coupling_size_MHz": 10.3, "highest_NQR_line_MHz": 3.09}, "Au1": {"Vzz_1e21_V_per_m2": 2.4, "asymmetry": 0.0, "Vzz_axis": "along c", "isotope": "197Au", "quadrupole_coupling_size_MHz": 31.8, "highest_NQR_line_MHz": 15.9}, "Au2": {"Vzz_1e21_V_per_m2": -0.41, "asymmetry": 0.0, "Vzz_axis": "along c", "isotope": "197Au", "quadrupole_coupling_size_MHz": 5.42, "highest_NQR_line_MHz": 2.71}, "Al": {"Vzz_1e21_V_per_m2": 0.34, "asymmetry": 0.17, "isotope": "27Al", "quadrupole_coupling_size_MHz": 1.21, "highest_NQR_line_MHz": 0.361}}}, "structure": {"cell": {"a": 4.36, "c": 6.374}, "sites": [["Ti", "2g", 0, 0.5, 0.2384], ["Ni", "1a", 0, 0, 0], ["Pd", "1c", 0.5, 0.5, 0.5], ["Au", "1b", 0.5, 0.5, 0], ["Au", "1d", 0, 0, 0.5], ["Al", "2g", 0, 0.5, 0.7546]], "relaxed_in": "r²SCAN", "starting_structure": "a calculated one from the Open Quantum Materials Database"}, "ground_state": {"method": "r²SCAN", "program": "our DFT code", "energy_above_hull_meV_per_atom": 95, "magnetic_order": "none"}, "notes_on_the_results": {"notes": ["By Löwdin's projections in our DFT code, Au1's d orbitals hold 9.52 electrons, and dxy + dx²−y² − (dxz + dyz)/2 − dz² is 0.00, with z along the axis of Vzz; Au2's d orbitals hold 9.56 electrons, and dxy + dx²−y² − (dxz + dyz)/2 − dz² is +0.01, with z along the axis of Vzz. These counts move charge from anions to cations, so they compare only between sites with like neighbours, and to about 0.03 electron. A positive imbalance makes Vzz more positive, but uneven p orbitals, which aren't counted, often outweigh it.", "The gradient at Pd is what is left of large parts that cancel. In our repeats of gradients over 0.3 × 10²¹ V/m² that passed our other checks, our DFT code's and VASP's sizes differed by over a quarter at 3 of 36 sites of Pd.", "The gradient at Au1 and Au2 is less sure than the known error says. Those of linear gold(I) were 11 to 38% too small, and those of square-planar gold(III) up to 1.9 mm/s off, most of all where the measured one is near zero.", "The gradient at Ni is less sure than the known error says. In our repeats of gradients over 0.3 × 10²¹ V/m² that passed our other checks, our DFT code's and VASP's sizes differed by over a quarter at 17 of 48 sites of Ni, against 4% of the sites of most other elements.", "At Ti, Ni, Pd and Al, a coarser mesh of k-points may change the gradient by up to a quarter, or by 0.04 × 10²¹ V/m² where it is small."]}, "run_times": {"this_property": ["Our DFT code, r²SCAN single point with electric field gradients (8 atoms, 3,042 k-points): 2.3 min on 4 vCPUs (Intel Xeon).", "Our DFT code, r²SCAN single point with electric field gradients on a coarser k-mesh as a check (8 atoms, 1,536 k-points): 25 s on 4 vCPUs (Intel Xeon).", "Our DFT code, r²SCAN single point (8 atoms, 720 k-points): 35 s on 4 vCPUs (AMD EPYC).", "Together these used 13 vCPU-minutes."]}}